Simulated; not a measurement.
{"formula": "Y2Zn2Te", "space_group": "R-3m", "property": "electric field gradients and quadrupole couplings", "method": {"name": "r²SCAN", "program": "dft", "known_error": "In our tests on 74 crystals, 83 quadrupole couplings of various elements lay typically 10% from the measured ones, and within 25% four times in five, though small ones can be far off."}, "notes": ["The gradients are for atoms at rest. Vzz is the tensor's principal value of largest size. A coupling is the size of eQVzz/h, for the isotope's tabulated quadrupole moment Q (Stone, IAEA, INDC(NDS)-0833, 2021).", "Spin–orbit coupling is left out, which can move the gradients at and beside Te. In our tests it moved some heavy elements' by next to nothing, and Bi's in Bi₂Se₃ by over half."], "caution": "Some of these results are doubtful; see the notes after them.", "values": {"sites": {"Y": {"Vzz_1e21_V_per_m2": -1.6, "asymmetry": 0.0}, "Zn": {"Vzz_1e21_V_per_m2": 3.59, "asymmetry": 0.0, "Vzz_axis": "along c", "isotope": "67Zn", "quadrupole_coupling_size_MHz": 10.6, "highest_NQR_line_MHz": 3.18}, "Te": {"Vzz_1e21_V_per_m2": 1.92, "asymmetry": 0.0}}}, "structure": {"cell": {"a": 4.242, "c": 23.32}, "sites": [["Y", "6c", 0, 0, 0.4177], ["Zn", "6c", 0, 0, 0.1698], ["Te", "3a", 0, 0, 0]], "relaxed_in": "r²SCAN", "starting_structure": "a calculated one from the Alexandria database"}, "ground_state": {"method": "r²SCAN", "program": "dft", "energy_above_hull_meV_per_atom": 5, "magnetic_order": "none"}, "notes_on_the_results": {"notes": ["At Y and Te, a coarser mesh of k-points may change the gradient by up to a quarter, or by 0.04 × 10²¹ V/m² where it is small."]}, "run_times": {"this_property": ["r²SCAN single point with electric field gradients (5 atoms, 4,000 k-points): 15 s on 16 vCPUs (AMD EPYC).", "r²SCAN single point with electric field gradients (5 atoms, 1,728 k-points): 20 s on 4 vCPUs (AMD EPYC).", "Together these used 5.3 vCPU-minutes."]}}